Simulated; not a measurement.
{"formula": "RuSi", "space_group": "Pnma", "property": "optical response and colour of a metal", "method": {"name": "r²SCAN", "program": "dft", "known_error": "In our tests on 21 metals, its reflectance near 633 nm missed the measured one by 4 percentage points in the median, but by 19 to 28 in copper, TiN and AuAl₂, and in an earlier test by 38 in VN."}, "notes": ["The spectrum is that of independent particles, without local fields or spin–orbit coupling. The free electrons' damping isn't calculated, but taken as 0.1 eV. The transitions between bands are smeared by 0.1 eV, and their lifetimes, which would smooth peaks and dips, are left out.", "A reflectance is a flat surface's at normal incidence, and the colour is that of its mirror reflection in daylight. They and ε are means over polarisations. The film is free-standing and has that mean ε, and the sunlight is AM1.5G. The sphere is far smaller than the wavelength, and a value for a range is a mean over photon energy.", "The lowest plasmon is taken as the first energy at which ε₁ rises through zero with an ε₂ under 2, or under 5 if that zero is sharp. The strongest peak of energy loss can lie far higher. Over 8 eV ε₁ often grazes zero, so the plasmon can be many eV wide, and another zero could have counted. Its energy hasn't been tested against measurement."], "values": {"unscreened_plasma_energy_of_free_electrons_eV": 3.49, "least_unscreened_plasma_energy_over_polarisations_eV": 3.4, "polarisation_of_plasmon_and_onset": "none, as they are those of the mean ε", "lowest_plasmon_eV": 23.71, "interband_onset_eV": null, "reflectance_percent": {"450 nm": 47, "550 nm": 46, "633 nm": 46, "650 nm": 46}, "permittivity_at_633_nm": {"ε1": 8.3, "ε2": 16}, "interband_ε2": {"0.5 eV": 20, "0.75 eV": 16, "1 eV": 14, "1.25 eV": 14, "1.5 eV": 17, "2 eV": 16, "3 eV": 17, "5 eV": 8.5}, "colour_CIELAB": {"L*": 73, "a*": 0, "b*": -1, "C*": 1}, "sunlight_absorbed_by_an_opaque_piece_percent": 52, "daylight_through_a_10_nm_film_percent": 27, "width_of_hyperbolic_range_eV": 0.0, "absorption_of_a_small_sphere_in_water_um2_per_um3": {"400 to 700 nm": 11, "700 to 1350 nm": 4.9}, "mean_interband_ε2_from_800_to_2500_nm": 16}, "structure": {"cell": {"a": 5.733, "b": 2.963, "c": 6.323}, "sites": [["Ru", "4c", 0.0114, 0.25, 0.1963], ["Si", "4c", 0.1822, 0.25, 0.5533]], "relaxed_in": "r²SCAN", "starting_structure": "a calculated one from the Alexandria database"}, "ground_state": {"method": "r²SCAN", "program": "dft", "energy_above_hull_meV_per_atom": 83, "magnetic_order": "none"}, "notes_on_the_results": {"notes": ["The free electrons' plasma energy is 3.49 eV (3.4 along a, 3.6 along b and 3.5 along c). The mean ε₁ first rises through zero at 0.82 eV, but with an ε₂ of 18 that is too damped to count as a plasmon. The lowest zero that is sharp, or has little loss, is the plasmon at 23.71 eV.", "Up to 8 eV, the mean ε₂ of the transitions between bands has a local peak of 20 at 1.7 eV. It is already over 1 at 0.3 eV, the lowest energy that is looked at, so no onset is given. A clear window, in which it stays under 1 just above the plasmon, is looked for only where the plasmon lies under 5 eV.", "At 633 nm, by axis, ε is 10 + 13i along a, 2.8 + 24i along b and 12 + 13i along c. Depending on the polarisation, it reflects 41% along a, 55% along b and 41% along c, a contrast of 14 points.", "Between 0.5 and 5 eV, a small sphere of it in water absorbs with its most prominent peak at 0.91 eV, where its cross-section for each volume is 5.5 μm² per μm³ and ε is 0.13 + 12i for the polarisation that absorbs most. By 5 eV that cross-section has risen further, to 35. The sphere's plasmon needs ε₁ near −3.5 and a small ε₂.", "From 3.29 eV to 4.63 eV, ε₁ is negative for one polarisation and positive for another, and that is the widest of several such stretches. But to count as hyperbolic it has to be larger in size than ε₂ in both, and no such range is 0.05 eV wide. Within that stretch it comes nearest at 4.12 eV, where ε is 4.2 + 16i along a, 3.4 + 6.9i along b and −2.0 + 12i along c.", "The remaining notes are on the crystal's structure and ground state.", "The crystal lies 83 meV per atom above another structure of this formula, one from the Materials Project in space group P2_13."]}, "run_times": {"this_property": ["r²SCAN single point with independent-particle optics (8 atoms, 550 k-points, 55 empty bands): 19 min on 4 vCPUs (AMD EPYC)."]}}